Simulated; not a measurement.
{"formula": "CdO", "space_group": "Fm-3m", "property": "sound speeds, the Debye temperature, and rough estimates of the thermal conductivity", "method": {"name": "Christoffel's equation for sound, starting from the crystal as relaxed in AM05", "program": "VASP 6.6.1", "run_in": "AM05", "by_quantity": ["Debye temperature, longitudinal speed of sound, transverse speed of sound: AM05, from the elastic constants"], "in_general": "The elastic constants, from strained cells in the ground state's own method, give the speeds and the Debye temperature. Cahill's model gives the conductivity of a glass, and Slack's formula a rough one for the crystal, with no scattering calculated and the anharmonicity guessed from Poisson's ratio. In our test on 51 measured crystals, with r²SCAN's elastic constants, Slack's was typically off by a factor of 2.6, either way. The ground state's own program gives the stresses. Our own scripts fit the elastic constants to them, and apply the published formulas."}, "values": {"longitudinal_sound_speed_of_a_polycrystal_in_km/s": 4.98, "shear_sound_speed_of_a_polycrystal_in_km/s": 2.4, "Debye_mean_of_the_sound_speeds_in_km/s": 2.7, "highest_sound_speed_in_any_direction_in_km/s": 4.98, "lowest_sound_speed_in_any_direction_in_km/s": 2.4, "acoustic_impedance_of_a_polycrystal_in_MRayl": 41.0, "Debye_temperature_from_the_elastic_constants_in_K": 342, "least_lattice_thermal_conductivity_at_300_K_by_Cahill's_model_in_W/(m_K)": 0.89, "lattice_thermal_conductivity_at_300_K_by_Slack's_formula_in_W/(m_K)": null}, "structure": {"cell": {"a": 4.695}, "sites": [["Cd", "4a", 0, 0, 0], ["O", "4b", 0.5, 0.5, 0.5]], "relaxed_in": "AM05", "starting_structure": "a measured one from the Crystallography Open Database"}, "notes_on_the_results": {"notes": ["Sound, from the elastic constants by VASP's AM05: in a polycrystal 4.98 km/s lengthwise and 2.40 in shear, from a bulk modulus of 141 GPa, a shear modulus of 47.5 GPa and a density of 8.24 g/cm³. Its acoustic impedance is 41.0 MRayl.", "The three waves' speeds in km/s are 4.98, 2.40 and 2.40 along a. Over all directions they range from 2.40 to 4.98.", "Debye temperature: 342 K, from a mean speed of 2.70 km/s, which is over the single crystal's directions and weights the slowest waves most.", "Cahill's model gives 0.89 W/(m K) at 300 K for the conductivity that its lattice would have as a glass, which is roughly the least that it could have.", "In AM05 it is a metal, whose electrons carry and scatter heat, so Slack's estimate is left out."]}, "run_times": {"this_calculation": ["The learned potential PET-OMat, finite-difference Hessian to precondition DFT's relaxation, 2 runs (2 atoms): 1 s each on 4 vCPUs (AMD EPYC).", "VASP, AM05 relaxation in a fixed cell for the elastic constants, 2 runs (2 atoms, 25×25×25 k-mesh, 1 step): 60 to 67 s each on 16 vCPUs.", "Together these used 34 vCPU-minutes."]}}